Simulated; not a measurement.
{"formula": "Cu2WO4", "space_group": "P-1", "property": "band gap under pressure", "method": {"name": "r²SCAN, from cells of slightly less and more volume with the shape and atoms relaxed, at 0 K", "program": "dft", "known_error": "In our tests of r²SCAN on nine mostly stiff crystals without moments, the gap's dE/d ln V was on average 1.0 eV from the measured one and its dE/dP 7 meV per GPa, though a soft crystal's error per GPa can be many times that."}, "notes": ["The slopes leave out spin–orbit coupling, which can change them.", "The remaining notes are on the crystal's structure and ground state.", "r²SCAN binds monovalent Cu in oxides too weakly against divalent Cu and the metal, by about 0.1 eV for each Cu atom in our test against measurement. So it makes Cu₂O unstable against CuO and Cu, though the real one is stable.", "r²SCAN puts Cu's and Ag's filled d levels too high, so such a compound's gap is typically 0.8 to 1.5 eV too narrow, and can close."], "caution": "Some of these results are doubtful; see the notes after them.", "structure": {"cell": {"a": 5.861, "b": 7.891, "c": 8.141, "alpha": 110.18, "beta": 95.09, "gamma": 92.99}, "sites": [["Cu", "1a", 0, 0, 0], ["Cu", "1b", 0, 0, 0.5], ["Cu", "2i", 0.1282, 0.3616, 0.048], ["Cu", "2i", 0.1429, 0.2423, 0.3368], ["Cu", "2i", 0.2192, 0.7041, 0.4012], ["W", "2i", 0.3476, 0.638, 0.7748], ["W", "2i", 0.4913, 0.072, 0.82], ["O", "2i", 0.1342, 0.6644, 0.6026], ["O", "2i", 0.139, 0.5417, 0.8756], ["O", "2i", 0.2494, 0.0651, 0.6695], ["O", "2i", 0.28, 0.8216, 0.2472], ["O", "2i", 0.2921, 0.9226, 0.9488], ["O", "2i", 0.4196, 0.287, 0.0085], ["O", "2i", 0.4341, 0.1735, 0.2867], ["O", "2i", 0.4891, 0.4537, 0.6582]], "relaxed_in": "r²SCAN", "starting_structure": "a calculated one from the Open Quantum Materials Database"}, "values": {"gap_slope_with_pressure_meV_per_GPa": -19.4, "gap_slope_with_log_volume_eV": 0.87, "least_direct_gap_slope_with_log_volume_eV": 0.79, "hydrostatic_bulk_modulus_GPa": 45.0}, "ground_state": {"method": "r²SCAN", "program": "dft", "energy_above_hull_meV_per_atom": 54, "band_gap_eV": 1.3, "band_gap_with_spin_orbit_eV": 1.25, "magnetic_order": "none"}, "notes_on_the_results": {"notes": ["With 2% less and more volume (steps of 0.02 in ln V), and the shape and atoms relaxed, the pressure changes by +1.04 and −0.76 GPa, which is a bulk modulus of 45.0 GPa. Each 1% of volume changes a by 0.06%, b by 0.75% and c by 0.04%, and the angles too.", "The r²SCAN gap changes by −14 meV when squeezed and by +20 meV when stretched, so dE/d ln V is 0.87 eV and dE/dP is −19.4 meV per GPa.", "The least direct gap changes by −13 meV when squeezed and by +19 meV when stretched, so its dE/d ln V is 0.79 eV and its dE/dP is −17.5 meV per GPa.", "A slope of under 1 eV in the volume is within the method's error, so even its sign is unsure.", "The remaining notes are on the crystal's structure and ground state.", "The crystal's relaxation began in space group P1 with 28 atoms in the primitive cell, and ended within 0.03 Å of the higher symmetry of space group P-1.", "Learned potentials relaxed some other structures of this formula and put them higher, and DFT didn't calculate them, so one may still be lower."]}, "run_times": {"this_property": ["r²SCAN relaxation in a fixed cell, 11 runs (28 atoms, 120 k-points): from 35 s (1 step) to 1.7 min (6 steps) on 16 vCPUs (AMD EPYC), summing to 15 min.", "r²SCAN single point with band energies, 3 runs (28 atoms, 36 k-points): from 21 s (bands at 80 k-points) to 26 s (bands at 79 k-points) on 16 vCPUs (AMD EPYC), summing to 71 s.", "Together these used 4.3 vCPU-hours."]}}